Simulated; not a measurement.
{"series": "Loss of H from MH3(NMe2) as a radical, in the gas", "what_changes": "the central atom, M", "about": "These values are gathered from the members' own records, and the series may have further members that aren't given here. A pair of members is compared in the methods that have both. The methods disagree on it if two put it in opposite orders, each by more than any stated margin, and it's otherwise too close to tell if one is within that margin. Signs are counted likewise. A percentage is null where the mean size is within the margin. Agreement between methods doesn't show that they're right.", "quantities": [{"quantity": "the reaction's enthalpy at 298 K, in kJ/mol", "methods_and_checks": ["Single points, in Gaussian bases, on PBE0-D3(BJ) structures, with shared vibrational and spin–orbit terms. CCSD(T) is in a triple-zeta basis, with MP2's correction to quadruple zeta. A member may never have been made. The check that follows covers only the members that are marked as within it. On 36 measured main-group bond enthalpies (nearly all to H, halogens or alkyls, and none of them to Ga or In), ωB97M-V is off by a mean of 10 kJ/mol (3.1%), and passes the marks that were set beforehand."], "members": [{"member": "SiH3(NMe2)", "note": "It's within the check.", "ωB97M-V": 374.4, "PBE0-D3(BJ)": 351.0, "r²SCAN-D4": 351.1, "ωB97M(2)": 374.4, "CCSD(T)": 373.1}, {"member": "GeH3(NMe2)", "note": "It's within the check.", "ωB97M-V": 329.4, "PBE0-D3(BJ)": 315.6, "r²SCAN-D4": 313.7, "ωB97M(2)": 335.3, "CCSD(T)": 337.7}, {"member": "SnH3(NMe2)", "note": "It's within the check.", "ωB97M-V": 297.3, "PBE0-D3(BJ)": 280.3, "r²SCAN-D4": 275.0, "ωB97M(2)": 299.8, "CCSD(T)": 300.6}], "agreement": {"margin": 4.0, "all methods": {"on_each_member's_sign": {"agree": 3, "disagree": 0}, "on_each_pair's_order": {"agree": 3, "disagree": 0}}, "PBE0-D3(BJ) against ωB97M-V": {"on_each_member's_sign": {"agree": 3, "disagree": 0}, "on_each_pair's_order": {"agree": 3, "disagree": 0}, "mean_difference": -18.1, "mean_absolute_difference_as_percent_of_the_mean_size": 5.4, "mean_absolute_difference_in_changes_between_members_as_percent_of_their_mean_size": 12.5}, "r²SCAN-D4 against ωB97M-V": {"on_each_member's_sign": {"agree": 3, "disagree": 0}, "on_each_pair's_order": {"agree": 3, "disagree": 0}, "mean_difference": -20.4, "mean_absolute_difference_as_percent_of_the_mean_size": 6.1, "mean_absolute_difference_in_changes_between_members_as_percent_of_their_mean_size": 9.9}, "ωB97M(2) against ωB97M-V": {"on_each_member's_sign": {"agree": 3, "disagree": 0}, "on_each_pair's_order": {"agree": 3, "disagree": 0}, "mean_difference": 2.8, "mean_absolute_difference_as_percent_of_the_mean_size": 0.8, "mean_absolute_difference_in_changes_between_members_as_percent_of_their_mean_size": 7.7}, "CCSD(T) against ωB97M-V": {"on_each_member's_sign": {"agree": 3, "disagree": 0}, "on_each_pair's_order": {"agree": 3, "disagree": 0}, "mean_difference": 3.43, "mean_absolute_difference_as_percent_of_the_mean_size": 1.3, "mean_absolute_difference_in_changes_between_members_as_percent_of_their_mean_size": 12.5}}}, {"quantity": "the length of the bond that breaks, in Å", "methods_and_checks": ["Relaxed in PBE0-D3(BJ), in the DFT code. On 33 measured gas-phase bond lengths, PBE0-D3(BJ) is off by a mean of 0.009 Å (0.5%), and passes the marks that were set beforehand."], "members": [{"member": "SiH3(NMe2)", "PBE0-D3(BJ)": 1.497}, {"member": "GeH3(NMe2)", "PBE0-D3(BJ)": 1.542}, {"member": "SnH3(NMe2)", "PBE0-D3(BJ)": 1.721}]}]}